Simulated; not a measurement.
{"formula": "SmNiGa2", "space_group": "Cmmm", "property": "electric field gradients and quadrupole couplings", "method": {"name": "r²SCAN", "program": "our DFT code", "known_error": "In our tests on 74 crystals, 83 quadrupole couplings of various elements lay typically 10% from the measured ones, and within 25% four times in five, though small ones can be far off."}, "notes": ["The gradients are for atoms at rest. Vzz is the tensor's principal value of largest size. A coupling is the size of eQVzz/h, for the isotope's tabulated quadrupole moment Q (Stone, IAEA, INDC(NDS)-0833, 2021). A site's number counts its element's sites in the structure's order.", "The gradient at Ni is less sure than the known error says. In our repeats of gradients over 0.3 × 10²¹ V/m² that passed our other checks, our DFT code's and VASP's sizes differed by over a quarter at 17 of 48 sites of Ni and 12 of 44 of Ir, against 4% of all others.", "In our tests on five metals of lanthanides with 4f in the core, each relaxed in both codes, our DFT code's and VASP's gradients at atoms other than the lanthanide and Pt differed by up to a quarter, and small ones and their asymmetries by more.", "Any hyperfine field from the 4f moments of Sm is left out.", "The remaining notes are on the crystal's structure and ground state.", "Sm is calculated as trivalent, with its 4f electrons held in the core, so their moment and levels are left out. Its PAW file is pslibrary's, regenerated with an added f projector that was set by agreement with VASP."], "caution": "Some of these results are doubtful; see the notes after them.", "structure": {"cell": {"a": 4.137, "b": 17.349, "c": 4.1}, "sites": [["Sm", "4i", 0, 0.358, 0], ["Ni", "4j", 0, 0.0733, 0.5], ["Ga", "2a", 0, 0, 0], ["Ga", "2c", 0.5, 0, 0.5], ["Ga", "4j", 0, 0.2093, 0.5]], "relaxed_in": "r²SCAN", "starting_structure": "a calculated one from the Materials Project"}, "values": {"sites": {"Sm": {"Vzz_1e21_V_per_m2": null}, "Ni": {"Vzz_1e21_V_per_m2": -2.37, "asymmetry": 0.07, "isotope": "61Ni", "quadrupole_coupling_size_MHz": 9.3, "highest_NQR_line_MHz": 4.66}, "Ga1": {"Vzz_1e21_V_per_m2": 10.5, "asymmetry": 0.38, "Vzz_axis": "along a", "isotope": "69Ga", "quadrupole_coupling_size_MHz": 43.2, "highest_NQR_line_MHz": 22.1}, "Ga2": {"Vzz_1e21_V_per_m2": 9.84, "asymmetry": 0.21, "Vzz_axis": "along c", "isotope": "69Ga", "quadrupole_coupling_size_MHz": 40.7, "highest_NQR_line_MHz": 20.5}, "Ga3": {"Vzz_1e21_V_per_m2": -5.48, "asymmetry": 0.98, "isotope": "69Ga", "quadrupole_coupling_size_MHz": 22.7, "highest_NQR_line_MHz": 13.0}}}, "ground_state": {"method": "r²SCAN", "program": "our DFT code", "energy_above_hull_meV_per_atom": 0, "magnetic_order_without_4f_moments": "none"}, "notes_on_the_results": {"notes": ["In 10²¹ V/m², Vzz comes out as +5.93 (asymmetry 0.17) at Sm. That isn't given as a value, since the 4f electrons are frozen as a round shell, which leaves out their own gradient.", "By Löwdin's projections, Ga1's p orbital along the axis of Vzz holds 0.68 electrons, and the two across it 0.88 each on average; Ga2's p orbital along the axis of Vzz holds 0.68 electrons, and the two across it 0.88 each on average; Ga3's p orbital along the axis of Vzz holds 0.88 electrons, and the two across it 0.79 each on average. These counts move charge from anions to cations, so they compare only between sites with like neighbours, and to about 0.03 electron. In our tests such counts followed large changes of a gradient, but not always those of about 10%.", "At Ni, a coarser mesh of k-points may change the gradient by up to a quarter, or by 0.04 × 10²¹ V/m² where it is small.", "Where the asymmetry is near 1, Vzz's sign and axis say little.", "The remaining notes are on the crystal's structure and ground state.", "Learned potentials relaxed some other structures of this formula and put them higher, and DFT didn't calculate them, so one may still be lower."]}, "run_times": {"this_property": ["Our DFT code, r²SCAN single point with electric field gradients, 2 runs (8 atoms): 13 s (1,200 k-points) and 37 s (2,720 k-points) on 16 vCPUs (AMD EPYC).", "Our DFT code, r²SCAN single point (8 atoms, 576 k-points): 32 s on 4 vCPUs (AMD EPYC).", "Together these used 15 vCPU-minutes."]}}